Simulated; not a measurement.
{"formula": "La2AgAu3", "space_group": "Imm2", "property": "orbital make-up of the electronic states", "method": {"name": "r²SCAN, with Löwdin's projections of the states", "program": "our DFT code", "known_error": "In our tests on 61 crystals, our DFT code and VASP agreed within 0.05 eV on a centre and 1 point on a share nine times in ten, but another choice of orbitals often changes a share by 10 to 60% of itself, and typically moves a centre by 0.1 eV, or by 0.3 for an early metal's d and 0.7 for a metal's p."}, "notes": ["Our DFT code projects the states on free atoms' orbitals, made orthogonal by Löwdin's method, and our own script averages over energy, so counts and shares are approximate.", "A shell's centre is the mean energy of the middle 80% of its filled states, over all its element's atoms, and its marks are the means around their 10% and 90% points. Its count includes its share of the bonds, so a formally empty shell has one too.", "Energies are from the Fermi level, and states are counted down to −12 eV, or −17 for La 5d. A shell may have gaps between its marks, so its centre is a mean and needn't be a level. Weight in a distant band can pull a mark far out, and the centre too.", "Densities of states are of both spins, and are converged to about 5%, except beside narrow peaks and in dips. Those at the Fermi level are averaged over about 0.1 eV, so beside a steep edge they take in its tail.", "The rest of the states lies in shells that aren't named, such as most elements' outer s, or in no orbital, as between the atoms. Most metals' empty p shells aren't projected on, so their neighbours' counts and shares take in part of that weight.", "The d shell of La is wide enough to take in part of the neighbours' states, so its weight in the filled states and at the Fermi level can be too high.", "The f shell of La is empty in the free atom, so its count is mixed in from other states, and its weight in the filled states and at the Fermi level depends much on the projection.", "These states are calculated without spin–orbit coupling, which would split Au 5d."], "structure": {"cell": {"a": 4.119, "b": 4.114, "c": 17.981}, "sites": [["La", "2a", 0, 0, 0], ["La", "2b", 0, 0.5, 0.2437], ["Ag", "2a", 0, 0, 0.4161], ["Au", "2a", 0, 0, 0.568], ["Au", "2b", 0, 0.5, 0.6677], ["Au", "2b", 0, 0.5, 0.8206]], "relaxed_in": "r²SCAN", "starting_structure": "a calculated one from the Alexandria database"}, "values": {"filled_shells": {"La 5d": {"electrons_per_atom": 2.2, "centre_eV": -2.62, "lower_mark_eV": -5.9, "upper_mark_eV": -0.3}, "La 4f": {"electrons_per_atom": 0.2, "centre_eV": -2.52, "lower_mark_eV": -5.6, "upper_mark_eV": -0.2}, "Ag 4d": {"electrons_per_atom": 9.8, "centre_eV": -5.12, "lower_mark_eV": -6.2, "upper_mark_eV": -3.8}, "Au 5d": {"electrons_per_atom": 9.6, "centre_eV": -4.89, "lower_mark_eV": -6.2, "upper_mark_eV": -3.5}}, "states_at_the_fermi_level_per_eV_per_atom": 0.49, "mean_states_per_eV_per_atom_in_ranges_from_the_fermi_level": {"−1.5 to 0 eV": 0.4, "−0.3 to 0 eV": 0.48, "0 to 0.3 eV": 0.52, "0 to 1.5 eV": 1.02}, "shares_at_the_fermi_level_percent": {"La 5d": 52, "La 4f": 8, "Au 5d": 5, "Ag 4d": 1, "the rest": 34}, "states_at_the_fermi_level_per_eV_per_atom_of_its_element": {"La 5d": 0.77, "La 4f": 0.11, "Ag 4d": 0.033, "Au 5d": 0.049}}, "ground_state": {"method": "r²SCAN", "program": "our DFT code", "energy_above_hull_meV_per_atom": 51, "magnetic_order": "none"}, "notes_on_the_results": {"notes": ["Within 1.5 eV of the Fermi level the density of states, per eV and atom and averaged over about 0.1 eV, is highest (2.21) at the upper end of that range. Within 1.5 eV of the Fermi level it is lowest (0.26) at −1.00 eV.", "The remaining notes are on the crystal's structure and ground state.", "Another structure of this formula, one from OQMD in space group Fmmm, lies 43 meV per atom below the crystal."]}, "run_times": {"this_property": ["Our DFT code, r²SCAN single point with density of states (6 atoms, 9×9×9 k-mesh, 16×16×16 k-mesh for the density of states): 96 s on 16 vCPUs (Intel Xeon)."]}}